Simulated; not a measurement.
{"formula": "Pr2Te4O11", "space_group": "C2/c", "property": "relaxed structure and ground state", "method": {"name": "LAK", "program": "VASP 6.6.1", "in_general": "The crystal is relaxed with density functional theory in VASP, a plane-wave PAW code, using LAK, a meta-GGA functional, with spin. DFT starts from a learned potential's guess (PET-MAD or PET-OMat) where that lies near the starting structure, and from the starting structure too where the guess goes far. A few collinear magnetic orders are tried wherever a moment survives, and the relaxation keeps the starting symmetry unless such an order lowers it. All this is at 0 K, for perfectly ordered crystals, without zero-point energy, spin–orbit coupling, a Hubbard U or long-range dispersion forces. VASP gives the energies, forces and stresses, and our own optimiser moves the atoms and the cell, with the stress corrected for the finite cutoff.", "caveats": ["Holding 4f in the core can leave false steps in formation energy against La and Lu, which keep it in the valence. We haven't measured them in LAK. A frozen 4f shell overstates the lanthanides' contraction. In our r²SCAN tests against measured cells, insulators' volumes were typically 2% too large with Pr or Nd and 1 to 2% too small with Dy to Tm, against 0.5% too large with Y, La or Lu.", "Pr's filled 4f level can really lie above the anions' bands, and narrow the gap greatly. Pr₂O₃'s measured optical gap is 3.9 eV (quoted by Boust et al., arXiv:2110.00400), while in our test HSE06 gave 5.3 with that shell frozen.", "Our PAW files hold the 4f electrons of Pr in the core, as those of a trivalent ion, so its 4f moments and levels are left out unless a method treats that shell by name."]}, "notes": ["Pr is calculated as trivalent, with its 4f electrons held in the core, so their moment and levels are left out."], "structure": {"cell": {"a": 12.913, "b": 5.331, "c": 16.632, "beta": 105.4}, "sites": [["Pr", "8f", 0.1182, 0.246, 0.0374], ["Te", "8f", 0.1165, 0.2274, 0.7007], ["Te", "8f", 0.1335, 0.2244, 0.3741], ["O", "4e", 0, 0.653, 0.25], ["O", "8f", 0.0264, 0.0971, 0.6006], ["O", "8f", 0.0736, 0.3772, 0.4534], ["O", "8f", 0.1436, 0.4518, 0.1706], ["O", "8f", 0.2074, 0.0352, 0.9429], ["O", "8f", 0.2506, 0.4357, 0.3739]], "relaxed_in": "LAK", "starting_structure": "a measured one from the Crystallography Open Database", "before_relaxation": {"space_group": "C2/c", "cell": {"a": 12.688, "b": 5.236, "c": 16.292, "beta": 106.05}, "sites": [["Pr", "8f", 0.1189, 0.2442, 0.0376], ["Te", "8f", 0.1198, 0.2296, 0.703], ["Te", "8f", 0.1295, 0.2224, 0.3714], ["O", "4e", 0, 0.6458, 0.25], ["O", "8f", 0.0266, 0.0948, 0.6014], ["O", "8f", 0.0724, 0.3795, 0.4528], ["O", "8f", 0.1476, 0.4453, 0.1727], ["O", "8f", 0.2068, 0.0394, 0.9422], ["O", "8f", 0.2495, 0.4336, 0.3703]]}}, "values": {"volume_Å3_per_atom": 16.23, "density_g_per_cm3": 5.83, "formation_energy_eV_per_atom": -2.025, "band_gap_eV": 3.96, "least_direct_gap_eV": 4.12, "magnetic_order_without_4f_moments": "none"}, "measured": ["Measured at an unlisted temperature: a = 12.688 Å, b = 5.236 Å, c = 16.292 Å and β = 106.05° (Ijjaali et al., Journal of Alloys and Compounds 354, 115, 2003; COD 1531569). The relaxed volume is 6.1% larger. In the measured cell, the relaxed fractional coordinates put every atom within 0.07 Å of its measured place."], "notes_on_the_results": {"notes": ["Relaxed Pr₂Te₄O₁₁: space group C2/c, 34 atoms in the primitive cell, 16.23 Å³ per atom, 5.83 g/cm³", "Neighbours: Pr has 8 O at 2.41 to 2.67 Å. Te1 has 3 O (1 at 1.84, 1 at 1.89 and 1 at 2.00 Å) [TeO₃ trigonal pyramid]. Te2 has 3 O (1 at 1.88 and 2 at 1.89 Å) [TeO₃ trigonal pyramid]. O1 has 2 Te at 2.00 Å (143° apart). O2, O3 and O5 have 1 Te at 1.88 to 1.89 Å and 2 Pr at 2.43 to 2.67 Å. O4 and O6 have 1 Te at 1.84 to 1.89 Å and 1 Pr at 2.41 to 2.54 Å. The shortest Pr–Pr distance is 3.92 Å.", "Formation energy: −2.025 eV per atom, from double hcp Pr (space group P6_3/mmc, with weak antiferromagnetic 5d moments in LAK), trigonal Te (space group P3_121) and O₂ molecules.", "Holding 4f in the core can leave false steps in formation energy against La and Lu, which keep it in the valence. We haven't measured them in LAK. A frozen 4f shell overstates the lanthanides' contraction. In our r²SCAN tests against measured cells, insulators' volumes were typically 2% too large with Pr or Nd and 1 to 2% too small with Dy to Tm, against 0.5% too large with Y, La or Lu. Pr's filled 4f level can really lie above the anions' bands, and narrow the gap greatly. Pr₂O₃'s measured optical gap is 3.9 eV (quoted by Boust et al., arXiv:2110.00400), while in our test HSE06 gave 5.3 with that shell frozen.", "Magnetism: no moments survive from a start with parallel spins. Pr's 4f moment is left out, since its 4f electrons are held in the core.", "Band gap (LAK): 3.96 eV, indirect, from Γ to a point near k = (0, 0.4, 0). The least direct gap is 4.12 eV, at Γ. Here k is in the reciprocal axes of the conventional cell."]}, "run_times": {"this_calculation": ["The learned potential PET-OMat, first guess at the structure, which DFT may not use (34 atoms): 18 s on 4 vCPUs (AMD EPYC).", "VASP, LAK single point, 2 runs (34 atoms): 5.8 min (12 k-points, spin-polarised, light settings) and 9.7 min (48 k-points) on 16 vCPUs (AMD EPYC).", "The learned potential PET-OMat, finite-difference Hessian to precondition DFT's relaxation (34 atoms): 21 s on 4 vCPUs (AMD EPYC).", "VASP, LAK relaxation (34 atoms, 12 k-points, 6 steps): 12 min on 16 vCPUs (AMD EPYC).", "VASP, LAK single point with band energies (34 atoms, 25 k-points, bands at 77 k-points): 31 min on 16 vCPUs (AMD EPYC).", "Together these used 16 vCPU-hours."]}}